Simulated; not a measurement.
{"material": "C2/m Al₂O₃(100) on P-6m2 WN(10-10)", "what": "A dielectric film's permittivity, and the inverse capacitance of its ideal interface, calculated in r²SCAN+rVV10", "check_against_measurements": "The interface capacitance from this method failed its check against measurements, so it is only an ideal, abrupt interface's and shouldn't be taken for a real device's. On six measured capacitors it did worse than guessing, being about 60 m²/F too low for two of amorphous Al₂O₃, for which sapphire stood in, and from 7 too low to 9 too high for the others. The permittivities were far better than guessing, but also missed the bars that were set beforehand: the static one through a few crystals with soft modes, and the electronic one narrowly.", "cell": {"method": "Both lattices are from r²SCAN+rVV10 in VASP, and the electrode is strained to fit the film. This is the pair's smallest fit, whose faces needn't be those that would grow. The learned potential PET-MAD, with D3's dispersion, relaxed 32 placings and chose the endings and how the two lie. r²SCAN+rVV10 in our DFT code then relaxed the stack to 0.01 eV/Å, within any symmetry that it nearly had, and with the electrode's last 3 Å held where that potential left it. The DFT runs have no spin. It wasn't searched for unstable modes, and nothing tests whether the two would react.", "film": {"bulk_lattice_lengths_A": [11.754, 2.903, 5.61], "atoms": 40, "thickness_between_outer_atoms_A": 21.0, "plane_at_the_interface_before_relaxing": "1 Al and 2 O"}, "electrode": {"bulk_lattice_lengths_A": [2.845, 2.845, 2.888], "atoms": 16, "thickness_between_outer_atoms_A": 8.0, "plane_at_the_interface_before_relaxing": "2 N", "strain_in_the_plane": "+0.5% and −1.4%"}, "shortest_distance_across": "1.97 Å, from the electrode's N to the film's Al"}, "definitions": "The permittivity is along the film's normal. For a film of thickness t, 1/C per area is t/(ε ε₀) plus this one interface's inverse capacitance, and a capacitor's other interface adds its own. t counts from where the film would begin if all its atoms had the density of its middle, and each Å by which that plane is moved into the film adds 11.29/ε m²/F. A negative value only means that the film acts thinner than t. The added oxide thickness is the same quantity in Å of SiO₂. The electrode's imperfect screening is included. A small part of that, the Fermi level's rise within its bands, was worked out from its levels outside the program. Here t counts from 0.91 Å above the electrode's highest atom. Our DFT code's own output counts t from the input's dielectric_boundary, midway between the two sides, and lacks that small part, so it prints another value.", "with_relaxed_ions": {"method": "r²SCAN+rVV10, on 9×5 k-points with 0.15 eV of Gaussian smearing. A charged sheet over the film draws in 3×10¹² electrons per cm², and the values come from a straight line through the potential's change in the film. The ions relax in its field, at 0 K, with the film free along its normal and in shear but clamped in its plane. Constant forces cancel those that the first relaxation left.", "program": "Our DFT code (PAW, 500 eV)", "known_error": "The permittivity was a median of 4% from measurements at room temperature, on 39 crystals, but four of the five measured above 30 came out 18 to 110% too high. The inverse capacitance failed its check, and in trials on about 40 stacks a thicker film, a tighter relaxation or an electrode's finer k-mesh moved it by up to 0.8 m²/F, but for one that then fell into another structure.", "errors_from_the_lines_bend_and_any_leak_alone": {"permittivity": 0.03, "inverse_capacitance_m2_per_F": 0.06}, "static_permittivity": 8.11, "inverse_interface_capacitance_m2_per_F": -1.9, "added_oxide_thickness_A": -0.7}, "with_frozen_ions": {"method": "r²SCAN+rVV10, on 9×5 k-points with 0.15 eV of Gaussian smearing. A charged sheet over the film draws in 3×10¹² electrons per cm², and the values come from a straight line through the potential's change in the film. The ions are frozen.", "program": "Our DFT code (PAW, 500 eV)", "known_error": "The permittivity was 5% too high on average, against 36 measured crystals. This inverse capacitance wasn't compared with measurements. A k-mesh twice as fine moved it by up to 0.3 m²/F on ten electrodes. VASP repeated it within 0.5 on five of the six stacks that had a value in both codes.", "errors_from_the_lines_bend_and_any_leak_alone": {"permittivity": 0.02, "inverse_capacitance_m2_per_F": 0.2}, "electronic_permittivity": 3.02, "inverse_interface_capacitance_m2_per_F": 0.8, "added_oxide_thickness_A": 0.3}, "bulk_crystal": {"method": "The dielectric response of the film's bulk crystal in r²SCAN+rVV10, along the film's normal, at 0 K and in a fixed cell", "program": "our DFT code", "known_error": "Against measurements, the electronic value was 5% too high on average (41 crystals). The static one was a median of 5% off (43), but up to 60% too high where a mode is soft, and over three times too high in rutile.", "pressure_at_this_lattice_GPa": 0.7, "static_permittivity": 8.03, "electronic_permittivity": 3.01}, "structure": {"about": "As relaxed above. The first 40 atoms are the film's.", "cell_in_the_plane_A": [[2.903, 0.0], [0.0, 5.61]], "symbols": "O O Al Al O O Al Al O O O O Al Al O O Al Al O O O O Al Al O O Al Al O O O O Al Al O O Al Al O O W N W N W N W N W N W N W N W N", "positions_A": "1.45 1.14 36.86; 1.45 4.31 36.83; 0.00 5.54 36.60; 1.45 2.72 36.02; 0.00 2.70 35.01; 0.00 5.56 34.78; 1.45 5.52 33.81; 0.00 2.80 33.13; 1.45 3.96 33.04; 1.45 1.46 32.93; 0.00 2.63 31.17; 2.90 0.10 31.05; 1.45 1.29 31.00; 0.00 4.16 30.24; 1.45 4.11 29.25; 1.45 1.40 29.14; 0.00 1.36 28.16; 1.45 4.23 27.39; 0.00 5.41 27.35; 2.90 2.88 27.22; 1.45 4.06 25.46; 1.45 1.53 25.33; 0.00 2.71 25.29; 1.45 5.59 24.52; 0.00 5.54 23.54; 0.00 2.83 23.42; 1.45 2.79 22.44; 0.00 0.05 21.67; 1.45 1.23 21.63; 1.45 4.31 21.50; 0.00 5.49 19.74; 0.00 2.96 19.62; 1.45 4.14 19.57; 0.00 1.41 18.82; 1.45 1.38 17.83; 1.45 4.24 17.70; 0.00 4.22 16.71; 1.45 1.41 15.98; 0.00 2.66 15.88; 0.00 0.15 15.83; 2.90 1.41 6.00; 1.45 2.81 6.72; 2.90 0.01 8.37; 1.45 1.41 9.25; 2.90 1.41 10.93; 1.45 2.81 11.69; 0.00 5.59 13.34; 1.45 1.42 14.01; 2.90 4.21 6.00; 1.45 0.01 6.72; 2.90 2.81 8.37; 1.45 4.22 9.26; 2.90 4.22 10.94; 1.45 0.01 11.70; 0.00 2.84 13.32; 1.45 4.21 13.99"}, "run_times": ["structure search with the learned potential PET-MAD and D3 (56 atoms): 112 s on 16 vCPUs (AMD EPYC).", "r²SCAN+rVV10 relaxation of the stack in our DFT code (56 atoms): 57 s on 16 vCPUs (AMD EPYC).", "r²SCAN+rVV10 gating of the stack with frozen ions in our DFT code (56 atoms): 126 s on 16 vCPUs (AMD EPYC).", "r²SCAN+rVV10 gating of the stack with relaxed ions in our DFT code (56 atoms): 408 s on 16 vCPUs (AMD EPYC).", "r²SCAN+rVV10 dielectric response of the bulk crystal in our DFT code (10 atoms): 61 s on 16 vCPUs (AMD EPYC)."]}